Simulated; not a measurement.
{"formula": "VO2", "space_group": "Pnma", "property": "vacancy", "of": {"defect": "O vacancy", "site": ["O", "4c", 0.4735, 0.25, 0.7109], "charge": 0}, "method": {"name": "r²SCAN+U (U = 1 eV on V) supercell, relaxed in a fixed cell", "program": "dft"}, "notes": ["It is in a ferromagnetic supercell of 72 atoms that repeats every 9.6 Å.", "The crystal is a metal, so the vacancy's electrons weren't started on chosen atoms, where a U might hold them.", "With a U, the energy of elemental O has a shift that is fitted to measured formation enthalpies.", "In the compound the chemical potential of O is at most its element's, and wherever it is lower, the vacancy costs less by as much.", "An element's sites are numbered in the order in which the structure lists them.", "The remaining notes are on the crystal's structure and ground state.", "A real form can lie above another if it is made at high pressure or temperature. DFT can also misrank two forms, as r²SCAN puts rutile above anatase, and hcp Co above bcc.", "r²SCAN+U can choose the wrong magnetic order, or give one to a crystal that really has none.", "A U can give moments to a compound with one d electron that really has none, as it does the metal SrVO₃, and VO₂, whose ions really pair."], "caution": "Some of these results are doubtful; see the notes after them.", "structure": {"cell": {"a": 9.379, "b": 2.85, "c": 4.795}, "sites": [["V", "4c", 0.1368, 0.25, 0.0767], ["O", "4c", 0.2691, 0.25, 0.3664], ["O", "4c", 0.4735, 0.25, 0.7109]], "relaxed_in": "r²SCAN+U (U = 1 eV on V)", "starting_structure": "a measured one from the Crystallography Open Database"}, "values": {"formation_energy_with_its_atom_put_in_its_element_eV": 2.43, "the_same_with_no_atom_moved_eV": 4.3, "element_as": "O₂'s fitted energy", "change_of_net_moment_muB": 2.0}, "ground_state": {"method": "r²SCAN+U", "program": "dft", "energy_above_hull_meV_per_atom": 81, "magnetic_order": "ferromagnetic"}, "notes_on_the_results": {"notes": ["Another defect let the crystal relax to a form that is 4 meV per atom lower, so the crystal may be unstable, though in a metal so small a gain may come from the sampling of k-points.", "Of the sites that DFT relaxed, the cheapest is O2.", "Relaxing moves the nearest atoms: 3 V by 0.24 Å outwards on average.", "The vacancy is set against the supercell relaxed without it, which lies 0.10 eV under the undistorted crystal. A learned potential (PET-OMat) gave DFT its first guesses, and found no other low minimum by pushing the atoms around this vacancy. DFT also started from the undistorted crystal, and that gave the form that counts. Also relaxed: O2 from its first guess, 0.03 eV higher (its largest move is O's 0.32 Å); O1, 0.42 eV higher (its largest move is V's 0.62 Å). Part of that comparison is only on the relaxation's coarser k-points.", "The remaining notes are on the crystal's structure and ground state.", "Started from a learned potential's guess instead, DFT relaxes the crystal into another form, with space group Pnma and 10.74 Å³ per atom, which is 27 meV per atom lower.", "The crystal lies 81 meV per atom above another structure of this formula, one from our own calculations in space group P2_1/c.", "Another structure of this formula, a measured one (COD 3000344) in space group P2_1/c, lies 72 meV per atom below the crystal.", "The crystal comes out as a metal with its U, which suits insulators: a U favours moments, and an order of charges or orbitals that would open a gap can be missed."]}, "run_times": {"this_property": ["The learned potential PET-OMat, relaxations of a supercell with a vacancy (71 atoms, 2 defect positions): 98 s on 16 vCPUs (AMD EPYC).", "r²SCAN+U relaxation in a fixed cell, 5 runs (3×3×3 k-mesh, spin-polarised): from 7.6 min (72 atoms, 17 steps) to 12 min (71 atoms, 21 steps) on 16 vCPUs (AMD EPYC), summing to 51 min.", "r²SCAN+U single point, 7 runs (spin-polarised): from 27 s (12 atoms, 1,152 k-points) to 10 min (72 atoms, 192 k-points) on 16 vCPUs (AMD EPYC), summing to 37 min.", "r²SCAN+U single point (12 atoms, 162 k-points, spin-polarised): 10 s on 4 vCPUs (AMD EPYC).", "Together these used 24 vCPU-hours.", "Its runs, timed or not, include those on the perfect crystal, but not any shared ones behind its element's energy."]}}